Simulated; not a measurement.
{"formula": "SrRuO3", "space_group": "Pm-3m", "property": "orbital make-up of the electronic states", "method": {"name": "r²SCAN, with Löwdin's projections of the states", "program": "our DFT code", "known_error": "In our tests on 61 crystals, our DFT code and VASP agreed within 0.05 eV on a centre and 1 point on a share nine times in ten, but another choice of orbitals often changes a share by 10 to 60% of itself, and typically moves a centre by 0.1 eV, or by 0.3 for an early metal's d and 0.7 for a metal's p."}, "notes": ["Our DFT code projects the states on free atoms' orbitals, made orthogonal by Löwdin's method, and our own script averages over energy, so counts and shares are approximate.", "A shell's centre is the mean energy of the middle 80% of its filled states, over all its element's atoms, and its marks are the means around their 10% and 90% points. Its count includes its share of the bonds, so a formally empty shell has one too.", "What a shell has below the lowest energy that is counted, as in the 2s bands of N, O and F, is left out, so its count can be short.", "Energies are from the Fermi level, and states are counted down to −12 eV. A shell may have gaps between its marks, so its centre is a mean and needn't be a level. Weight in a distant band can pull a mark far out, and the centre too.", "Densities of states are of both spins, and are converged to about 5%, except beside narrow peaks and in dips. Those at the Fermi level are averaged over about 0.1 eV, so beside a steep edge they take in its tail.", "The rest of the states lies in shells that aren't named, such as most elements' outer s, or in no orbital, as between the atoms. Most metals' empty p shells aren't projected on, so their neighbours' counts and shares take in part of that weight.", "The empty d shell of Sr is projected on for the shares, and not for the counts.", "The d shell of Sr is wide enough to take in part of the neighbours' states, so its weight at the Fermi level can be too high.", "The remaining notes are on the crystal's structure and ground state.", "A real form can lie above another if it is made at high pressure or temperature. DFT can also misrank two forms, as r²SCAN puts rutile above anatase, and hcp Co above bcc.", "Without a U, r²SCAN can turn an insulating oxide or halide with moments into a metal.", "r²SCAN can give a metal moments that are too large, or that the real one lacks, and can choose the wrong order."], "caution": "The crystal's structure or ground state is in some doubt; see the notes after the results.", "values": {"filled_shells": {"Ru 4d": {"electrons_per_atom": 5.9, "centre_eV": -4.35, "lower_mark_eV": -7.7, "upper_mark_eV": -0.7}, "O 2p": {"electrons_per_atom": 5.0, "centre_eV": -4.6, "lower_mark_eV": -7.3, "upper_mark_eV": -1.9}}, "states_at_the_fermi_level_per_eV_per_atom": 0.23, "mean_states_per_eV_per_atom_in_ranges_from_the_fermi_level": {"−1.5 to 0 eV": 0.39, "−0.3 to 0 eV": 0.21, "0 to 0.3 eV": 0.27, "0 to 1.5 eV": 0.38}, "shares_at_the_fermi_level_percent": {"Ru 4d": 68, "O 2p": 26, "Sr 4d": 2, "the rest": 4}, "states_at_the_fermi_level_per_eV_per_atom_of_its_element": {"Sr 4d": 0.022, "Ru 4d": 0.79, "O 2p": 0.1}}, "structure": {"cell": {"a": 3.938}, "sites": [["Sr", "1a", 0, 0, 0], ["Ru", "1b", 0.5, 0.5, 0.5], ["O", "3c", 0, 0.5, 0.5]], "relaxed_in": "r²SCAN", "starting_structure": "a calculated one from the Materials Project"}, "ground_state": {"method": "r²SCAN", "program": "our DFT code", "energy_above_hull_meV_per_atom": 26, "magnetic_order": "ferromagnetic"}, "notes_on_the_results": {"notes": ["Within 1.5 eV of the Fermi level the density of states, per eV and atom and averaged over about 0.1 eV, is highest (0.77) at −0.90 eV. It stays above half of that from −1.23 to −0.63 eV. Within 1.5 eV of the Fermi level it is lowest (0.15) at the upper end of that range.", "The remaining notes are on the crystal's structure and ground state.", "The crystal lies 26 meV per atom above another structure of this formula, one from the Materials Project in space group Pnma.", "The ground state leaves out spin–orbit coupling, which is strong on Ru, and can change or remove the moments, and with them the order and any gap."]}, "run_times": {"this_property": ["Our DFT code, r²SCAN single point with density of states, 2 runs (5 atoms, 9×9×9 k-mesh, 17×17×17 k-mesh for the density of states, spin-polarised): 14 to 16 s each on 4 vCPUs (AMD EPYC).", "Of these, the runs added for the analysis of the shells used 56 vCPU-seconds.", "Of these, the runs added for the analysis of the Fermi level used 64 vCPU-seconds."]}}